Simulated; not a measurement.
{"formula": "Rb2Pt3S4", "space_group": "Fmmm", "property": "point defect", "of": {"defect": "Cl on S's site"}, "method": {"name": "r²SCAN+rVV10 supercell at one k-point, searched from several starting structures in PBEsol, corrected for its size, and set against HSE06's band edges", "program": "VASP 6.6.1, with our DFT code for the band edges and the permittivity, and pydefect 0.10.1 for the correction"}, "notes": ["Charges from +1 to −3 were calculated, in a supercell of 54 atoms whose images lie 10.9 Å apart. There, at one mean-value k-point, away from Γ, VASP relaxed 17 defect structures with PBEsol, and then, with r²SCAN+rVV10, the best at each charge that the defect held. A relaxation stops, often at its first step in the second functional, once it is predicted to gain under 4 meV more in the first or 8 meV in the second, and that gain is counted. One that runs out of steps may have up to 50 meV left. The size correction (after Kumagai and Oba) uses a static permittivity of 6.9 to 10.1 by axis.", "Cl₂ is taken as no richer than at 1000 K and 1 bar, and all else is at 0 K.", "The remaining notes are on the crystal's structure and ground state.", "The gap in r²SCAN+rVV10 is typically 20 to 30% too narrow, by our tests."], "caution": "Some of these results are doubtful; see the notes after them.", "structure": {"cell": {"a": 6.344, "b": 10.894, "c": 12.715}, "sites": [["Rb", "8i", 0, 0, 0.3479], ["Pt", "4a", 0, 0, 0], ["Pt", "8e", 0.25, 0.25, 0], ["S", "16m", 0, 0.1671, 0.1172]], "relaxed_in": "r²SCAN+rVV10", "starting_structure": "a measured one from the Crystallography Open Database"}, "values": {"host_band_gap_eV": 2.37, "stable_charges": [1, 0, -1], "transition_levels": [{"charges": "+1/0", "above_valence_band_eV": 1.22, "below_conduction_band_eV": 1.15}, {"charges": "0/-1", "above_valence_band_eV": 1.36, "below_conduction_band_eV": 1.01}], "formation_energy_with_fermi_level_at_valence_band_top_eV": {"+1": 1.47, "0": 2.68, "-1": 4.04, "-2": 6.49}, "formation_energy_with_fermi_level_in_mid_gap_eV": 2.65, "growth_for_these_energies": {"favours_the_defect": "most", "chemical_potentials_from_elements_at_0_K_eV": {"Cl": -2.84, "S": -1.03}, "in_equilibrium_with": ["the phases into which the crystal would decompose, in its place", "elemental Pt", "solid Rb₂PtS₂ from the Materials Project", "solid RbCl from the Materials Project"]}, "unpaired_electrons": {"+1": 0, "0": 1, "-1": 0}, "capture_of_a_carrier": {"charge_before": 0, "captures": "hole", "zero_phonon_line_eV": 1.21, "relaxation_energy_eV": 0.48, "mean_phonon_energy_meV": 22, "huang_rhys_factor": 22.1, "classical_barrier_to_nonradiative_capture_eV": 0.28, "emission_peak_if_radiative_eV": 0.73, "emission_width_at_300_K_eV": 0.38}}, "ground_state": {"method": "r²SCAN+rVV10", "program": "our DFT code", "energy_above_hull_meV_per_atom": 16, "magnetic_order": "none"}, "notes_on_the_results": {"notes": ["Aligned by the mean electrostatic potential, HSE06's valence-band top lies 0.49 eV below r²SCAN+rVV10's, and its conduction-band bottom 0.35 eV above r²SCAN+rVV10's, whose gap is 1.53 eV with the supercell's settings. These values leave out spin–orbit coupling, which narrows the ground state's gap by 0.02 eV. Unless it is said below, a deep level stays put while those edges move, so its depth changes by that edge's shift.", "At a charge of +1, it has 3 Pt at 2.53 Å and 1 Rb at 3.36 Å, where S had 3 Pt at 2.36 Å and 1 Rb at 3.45 Å, and lies 0.3 Å off the site. At a charge of 0, with one unpaired electron and 51% of the atoms' spin on one Pt, it has 3 Pt at 2.49 to 3.16 Å and 2 Rb at 3.16 to 3.32 Å, where S had 3 Pt at 2.36 Å, and lies 0.6 Å off the site. At a charge of −1, it has 4 Rb at 2.95 to 3.31 Å, 2 S at 3.10 to 3.56 Å and 3 Pt at 3.48 to 3.56 Å, where S had 3 Pt at 2.36 Å and 1 S at 3.64 Å, and lies 1.2 Å off the site.", "These energies put the crystal 16 meV per atom above its competing phases of other formulas, which is within the functional's error, so it is taken as level with them, which narrows the chemical potentials' range or fixes them.", "At a charge of 0 the defect can capture a hole from the valence-band top, which frees 1.21 eV. The atoms then move, by 6.4 amu^½ Å in mass-weighted distance, and give 0.48 eV to phonons, so the emission peaks at 0.73 eV. Of that relaxation, 0.07 eV is the correction for the cell's size, mostly for the ions' polarisation beyond it. The motion and its forces are only those within the cell. By the forces that set off that motion, the phonons' mean energy is 22 meV, and so the Huang–Rhys factor is 22. That makes the band 0.24 eV wide at half its height in the cold, and 0.38 eV at 300 K. The two states' parabolas cross 0.28 eV up, which is the classical barrier to capture without light. Any error in HSE06's gap passes into these energies. Stiff modes rule the phonons' mean energy, so the Huang–Rhys factor is a lower bound. In our tests in GaN, this method's emission peaks were 0.15 to 0.9 eV too low.", "The charge 0 is stable by only 0.07 eV, which is within this method's error, so it may not be stable at all. Only the nearest neighbours are listed, so longer bonds may be left out.", "Another form of this crystal is 1 meV per atom lower, so this one may be unstable to a distortion that this supercell can't hold."], "on_the_method": {"known_error": "Twenty donors' levels were 0.15 eV from measured ones on average, but the seven deeper than 0.1 eV were 0.4 off and the worst 1.4; formation energies were 0.5 eV off for Schottky and Frenkel pairs, nearly all in halides, and a like calculation of neutral oxygen vacancies was 0.8 eV off."}}, "run_times": {"this_property": ["Our DFT code, r²SCAN single point, 2 runs (9 atoms): 6 s (45 k-points) and 10 s (180 k-points) on 4 vCPUs (AMD EPYC).", "Our DFT code, r²SCAN single point with band energies, 3 runs (9 atoms, 45 k-points): from 6 s (bands at 15 k-points) to 13 s (bands at 60 k-points) on 4 vCPUs (AMD EPYC), summing to 27 s.", "Our DFT code, HSE06 single point with band energies (9 atoms, 45 k-points, bands at 6 k-points): 73 s on 16 vCPUs (Intel Xeon).", "Our DFT code, r²SCAN single point with band energies (9 atoms, 5×5×5 k-mesh, bands at 4 k-points): 12 s on 4 vCPUs (Intel Xeon).", "Our DFT code, r²SCAN DFPT Γ-point phonons, permittivity and Born charges with their ground state (9 atoms, 105 k-points, further k-points of its own for the field's response): 27 s on 16 vCPUs (AMD EPYC).", "pydefect, finite-size charge corrections, 20 runs: 2 to 3 s each on 4 vCPUs (AMD EPYC), summing to 53 s.", "Its runs, timed or not, include those on the perfect crystal, and any on an element, but not those behind its hull of competing phases."]}}